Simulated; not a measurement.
{"material": "amorphous ZrO₂ on monolayer MoS₂", "family": "amorphous insulators on monolayer channels", "design": {"channel": "MoS2", "host": "Zr", "guest": null, "share": 0.4, "nitrogen": 0}, "what": "one periodic stack of amorphous ZrO₂ and monolayer MoS₂, with two interfaces", "formula": "Mo12Zr37H8O78S24", "method": "A stack is periodic, with one perfect trigonal prismatic sheet of 12 formula units between the two faces of a film of the insulator. The film was melted and quenched alone by the learned potential PET-MAD, with every mass set to 25 u, and four hydrogens on each face, which extra anions balance (two H₂O in an oxide). Restraints kept it within 21 Å, the anions apart, and each hydrogen on an anion near its face. That potential, with D3's dispersion, laid the sheet on the film and set the stack's height. Then r²SCAN+rVV10 relaxed its atoms for up to about eight steps at Γ, and r²SCAN at one other k-point lined up the sheet and the film's middle by the potentials at their atoms. The insulator's edges are medians over 6 cells of the glass alone, which PET-MAD quenched and r²SCAN relaxed. They are from PBE0 with 1/ε∞ of exact exchange, in one snapshot of PET-MAD's zero-point and 300 K vibrations. The sheet is cut from the 2H crystal, as r²SCAN+rVV10 relaxes that. Its edges are the free sheet's in HSE06, each moved as spin–orbit coupling moves r²SCAN's. The code is our DFT code, but for the crystal, the spin–orbit shifts and the glass's ε∞, which are VASP's.", "check_against_measurements": {"summary": "This method failed its check, against 20 barriers for holes by photoemission on MoS₂ and WS₂ of one or more layers. A change of insulator was 1.31 eV off (root mean square), where 0.5 was allowed and predicting no change gives 1.28. The values were 1.0 eV off, and the worst, one each of TiO₂ and ZnO, 2.5 eV. Three changes of channel on silica were 0.95 eV off, against 0.57. Six conduction edges by internal photoemission were from 0.4 eV too low to 1.4 eV too high. These figures are from before hydrogen was tethered to the anions in the melt. The channel's gap, which the barrier for electrons subtracts, is unchecked, as are the density, the permittivity and the bonds.", "properties": {}}, "caveats": ["The barriers rest on the dipoles of the film's faces, which the potential and the assumed amount of hydrogen set, and the standard errors leave that out. The potential feels no long-range field, and nothing keeps a film unpolarised. So a stack's barriers are for the film's middle, between faces whose own can differ by 2 eV. An insulator that is grown on a sheet may meet it quite differently, and its screening of the sheet's gap isn't included.", "A stack has a gap if r²SCAN gives it over 0.3 eV at its one k-point. The others are averaged in, and the mean is unsound if they are the majority.", "By our own rule, a cell is partly crystallised if its cations' strongest Bragg peak is over half a perfect crystal's. Glassy ones have 0.15 to 0.4 of it, and some lie between.", "The hybrid's gaps of these glasses can miss those of real films by about 2 eV either way. Silica's is 9.9 eV against a measured 8.9 (Afanas'ev and Stesmans, 2000).", "The quick quench leaves defects in some films, such as molecules of water, or silicon with under four anions."], "against_photoemission": "In this design's mean, the barrier for holes is 1.17 eV below one group's measured value. In this design's estimate for four sheets, against channels of more than one layer, the barrier for holes is 0.57 eV above one group's measured value. Those two groups' measurements conflict by about 1.7 eV, once the calculated change with thickness is allowed for.", "this_stack": {"electron_barrier_ev": 1.573, "hole_barrier_ev": 1.786, "r2scan_gap_at_one_k_point_ev": 2.103}, "mean_of_all_stacks": {"electron_barrier_ev": 1.768, "hole_barrier_ev": 1.591, "percent_with_a_gap": 100.0}, "partly_crystallised": false, "strongest_bragg_peak_of_the_cations": 0.357, "closest_pair_across_without_hydrogen": {"atoms": "S–O", "angstrom": 2.91}, "hydrogens_on_no_anion": 0, "quench_ps": 13.8, "structure_from_learned_potential": {"lattice_angstrom": [[11.0, 0.0, 0.0], [-5.5, 9.526, 0.0], [0.0, 0.0, 23.514]], "sites_fractional": [["Mo", 0.1525, 0.6654, 0.0699], ["S", 0.8215, 0.3328, 0.0026], ["S", 0.8156, 0.3304, 0.1347], ["Mo", 0.3182, 0.9969, 0.0677], ["S", 0.9867, 0.665, 0.0028], ["S", 0.9845, 0.6651, 0.1351], ["Mo", 0.1526, 0.1642, 0.0698], ["S", 0.8187, 0.8308, 0.0024], ["S", 0.8168, 0.8299, 0.1345], ["Mo", 0.3195, 0.4975, 0.0707], ["S", 0.9865, 0.1657, 0.0037], ["S", 0.9837, 0.1622, 0.1358], ["Mo", 0.4844, 0.8307, 0.0679], ["S", 0.1523, 0.4961, 0.006], ["S", 0.1519, 0.4987, 0.1369], ["Mo", 0.4849, 0.3316, 0.0677], ["S", 0.1514, 0.9982, 0.0027], ["S", 0.153, 0.9963, 0.1351], ["Mo", 0.6508, 0.6637, 0.0681], ["S", 0.3179, 0.3325, 0.0037], ["S", 0.3202, 0.3305, 0.1358], ["Mo", 0.818, 0.997, 0.0684], ["S", 0.4829, 0.6619, 0.0026], ["S", 0.4874, 0.6669, 0.1352], ["Mo", 0.6511, 0.1647, 0.067], ["S", 0.3168, 0.8293, 0.0021], ["S", 0.3208, 0.8336, 0.1347], ["Mo", 0.8179, 0.4983, 0.0684], ["S", 0.4839, 0.1644, 0.0012], ["S", 0.4843, 0.1647, 0.1325], ["Mo", 0.9852, 0.831, 0.0688], ["S", 0.6519, 0.4982, 0.0018], ["S", 0.6495, 0.4977, 0.1336], ["Mo", 0.9849, 0.3304, 0.0706], ["S", 0.6519, 0.997, 0.0014], ["S", 0.651, 0.9992, 0.133], ["Zr", 0.4966, 0.9685, 0.4161], ["O", 0.9291, 0.5253, 0.6771], ["Zr", 0.4952, 0.2708, 0.5675], ["Zr", 0.573, 0.8306, 0.5221], ["O", 0.3911, 0.7844, 0.7003], ["O", 0.0663, 0.0618, 0.4767], ["Zr", 0.0356, 0.1112, 0.385], ["O", 0.5081, 0.3761, 0.3161], ["O", 0.7623, 0.5747, 0.4153], ["O", 0.2794, 0.5345, 0.3337], ["Zr", 0.3432, 0.6508, 0.4111], ["O", 0.9687, 0.9112, 0.2613], ["Zr", 0.4193, 0.6717, 0.643], ["Zr", 0.8381, 0.2493, 0.3569], ["O", 0.3686, 0.7907, 0.4848], ["Zr", 0.1345, 0.9029, 0.2912], ["O", 0.4228, 0.1016, 0.3985], ["O", 0.9788, 0.3044, 0.7009], ["Zr", 0.3495, 0.3912, 0.3493], ["O", 0.116, 0.5994, 0.4037], ["O", 0.4248, 0.6381, 0.559], ["O", 0.1196, 0.0146, 0.7867], ["O", 0.8453, 0.9157, 0.3869], ["Zr", 0.1957, 0.7614, 0.5323], ["O", 0.8588, 0.0185, 0.7246], ["Zr", 0.413, 0.4783, 0.5071], ["O", 0.5868, 0.4937, 0.5845], ["O", 0.4235, 0.3159, 0.7819], ["O", 0.634, 0.0196, 0.7011], ["O", 0.4201, 0.0369, 0.7369], ["O", 0.3198, 0.071, 0.2827], ["Zr", 0.7452, 0.5547, 0.5125], ["Zr", 0.526, 0.2519, 0.733], ["O", 0.2867, 0.4667, 0.793], ["O", 0.8168, 0.2902, 0.447], ["Zr", 0.4518, 0.9789, 0.6504], ["O", 0.5999, 0.1336, 0.2509], ["Zr", 0.2612, 0.0759, 0.4508], ["Zr", 0.6961, 0.6194, 0.6499], ["O", 0.9716, 0.5921, 0.4883], ["O", 0.674, 0.0514, 0.8182], ["O", 0.1589, 0.8988, 0.6914], ["O", 0.6577, 0.906, 0.2502], ["Zr", 0.7691, 0.9916, 0.6427], ["O", 0.5555, 0.8929, 0.6035], ["O", 0.7169, 0.563, 0.8108], ["O", 0.5298, 0.388, 0.4887], ["O", 0.8931, 0.1093, 0.3213], ["O", 0.6135, 0.0307, 0.4922], ["O", 0.0185, 0.2802, 0.4058], ["O", 0.8852, 0.7407, 0.6994], ["O", 0.7158, 0.3419, 0.3422], ["O", 0.5649, 0.139, 0.5963], ["O", 0.3345, 0.7844, 0.8068], ["O", 0.6883, 0.6891, 0.3269], ["O", 0.0068, 0.2155, 0.8156], ["O", 0.245, 0.2179, 0.8808], ["Zr", 0.0159, 0.9767, 0.7115], ["O", 0.7872, 0.5264, 0.2419], ["O", 0.8789, 0.7767, 0.4761], ["O", 0.1682, 0.1971, 0.7076], ["O", 0.6332, 0.0797, 0.3565], ["O", 0.9636, 0.9894, 0.626], ["O", 0.6521, 0.4762, 0.7128], ["O", 0.1789, 0.8625, 0.4606], ["O", 0.3015, 0.8264, 0.6051], ["O", 0.2619, 0.2453, 0.4096], ["O", 0.7208, 0.3703, 0.5462], ["O", 0.6449, 0.7656, 0.6551], ["O", 0.7796, 0.9376, 0.547], ["Zr", 0.5418, 0.537, 0.7764], ["O", 0.2169, 0.4735, 0.6393], ["O", 0.1705, 0.7519, 0.2618], ["Zr", 0.6962, 0.7261, 0.4148], ["Zr", 0.9617, 0.9261, 0.5403], ["Zr", 0.5123, 0.1781, 0.3168], ["O", 0.3144, 0.3183, 0.5676], ["Zr", 0.527, 0.8787, 0.7702], ["Zr", 0.1714, 0.5703, 0.8078], ["Zr", 0.8007, 0.9009, 0.2962], ["O", 0.4558, 0.5222, 0.6857], ["O", 0.3588, 0.104, 0.522], ["Zr", 0.2266, 0.901, 0.7828], ["Zr", 0.9999, 0.7235, 0.4198], ["O", 0.1652, 0.2278, 0.3113], ["Zr", 0.8593, 0.2129, 0.7657], ["O", 0.2393, 0.4936, 0.4739], ["O", 0.1561, 0.5669, 0.8892], ["O", 0.0772, 0.6036, 0.5893], ["O", 0.9757, 0.3465, 0.5417], ["O", 0.0997, 0.8633, 0.5679], ["Zr", 0.7504, 0.2073, 0.5353], ["Zr", 0.0236, 0.4276, 0.4647], ["O", 0.1081, 0.9527, 0.3744], ["Zr", 0.2956, 0.3371, 0.6529], ["Zr", 0.8562, 0.5316, 0.7611], ["Zr", 0.7423, 0.5292, 0.3216], ["Zr", 0.0015, 0.4072, 0.6296], ["Zr", 0.1944, 0.2449, 0.8025], ["O", 0.3078, 0.9964, 0.8553], ["O", 0.6215, 0.6628, 0.499], ["Zr", 0.0322, 0.7319, 0.6414], ["O", 0.9594, 0.4315, 0.7969], ["O", 0.5731, 0.7308, 0.7814], ["O", 0.8246, 0.1851, 0.6121], ["O", 0.4588, 0.5408, 0.4119], ["O", 0.0673, 0.6923, 0.7814], ["Zr", 0.1242, 0.5962, 0.3146], ["O", 0.4314, 0.2463, 0.6555], ["O", 0.5648, 0.8106, 0.4265], ["O", 0.9688, 0.6715, 0.3361], ["O", 0.847, 0.6846, 0.5867], ["O", 0.7198, 0.3016, 0.7554], ["O", 0.9704, 0.4076, 0.3033], ["O", 0.3535, 0.813, 0.3672], ["H", 0.5583, 0.1261, 0.214], ["H", 0.8186, 0.4697, 0.2228], ["H", 0.6271, 0.9756, 0.2508], ["H", 0.1052, 0.2346, 0.2832], ["H", 0.1754, 0.1847, 0.9104], ["H", 0.0707, 0.4969, 0.9068], ["H", 0.6604, 0.0683, 0.8572], ["H", 0.2919, 0.0687, 0.8713]]}, "structure_after_r2scan": {"lattice_angstrom": [[11.0, 0.0, 0.0], [-5.5, 9.526, 0.0], [0.0, 0.0, 23.514]], "sites_fractional": [["Mo", 0.1237, 0.6711, 0.0704], ["S", 0.7926, 0.3374, 0.0032], ["S", 0.7875, 0.335, 0.1357], ["Mo", 0.2906, 0.0027, 0.0682], ["S", 0.9579, 0.6699, 0.0029], ["S", 0.9571, 0.6714, 0.136], ["Mo", 0.1238, 0.1699, 0.0704], ["S", 0.7901, 0.8362, 0.0026], ["S", 0.7903, 0.8358, 0.1356], ["Mo", 0.2908, 0.5034, 0.0713], ["S", 0.9578, 0.1708, 0.0038], ["S", 0.9558, 0.167, 0.1372], ["Mo", 0.4564, 0.836, 0.0684], ["S", 0.1214, 0.5006, 0.0071], ["S", 0.1232, 0.504, 0.1379], ["Mo", 0.4569, 0.3369, 0.069], ["S", 0.1233, 0.0041, 0.0028], ["S", 0.125, 0.0019, 0.1356], ["Mo", 0.6232, 0.6698, 0.0691], ["S", 0.2896, 0.3383, 0.0043], ["S", 0.2915, 0.3361, 0.137], ["Mo", 0.7904, 0.0026, 0.0692], ["S", 0.4549, 0.6675, 0.003], ["S", 0.4586, 0.6721, 0.1363], ["Mo", 0.6231, 0.1697, 0.0681], ["S", 0.2888, 0.8346, 0.0022], ["S", 0.2924, 0.8386, 0.1355], ["Mo", 0.7906, 0.5039, 0.0694], ["S", 0.4566, 0.1705, 0.0017], ["S", 0.4561, 0.1692, 0.1344], ["Mo", 0.957, 0.8364, 0.0691], ["S", 0.624, 0.5034, 0.0026], ["S", 0.6228, 0.5033, 0.1353], ["Mo", 0.9556, 0.3345, 0.0715], ["S", 0.6241, 0.0027, 0.0019], ["S", 0.6227, 0.0029, 0.1338], ["Zr", 0.5025, 0.9664, 0.4163], ["O", 0.9383, 0.5257, 0.6777], ["Zr", 0.5037, 0.2688, 0.567], ["Zr", 0.5806, 0.828, 0.522], ["O", 0.4005, 0.7844, 0.6996], ["O", 0.072, 0.0583, 0.4766], ["Zr", 0.0401, 0.1078, 0.3848], ["O", 0.5129, 0.3735, 0.316], ["O", 0.7688, 0.5728, 0.4146], ["O", 0.2837, 0.5323, 0.3342], ["Zr", 0.35, 0.6492, 0.411], ["O", 0.9702, 0.9076, 0.2624], ["Zr", 0.4262, 0.6708, 0.6421], ["Zr", 0.8422, 0.2462, 0.3572], ["O", 0.3761, 0.7889, 0.4849], ["Zr", 0.1372, 0.8997, 0.2913], ["O", 0.4282, 0.0992, 0.3989], ["O", 0.9903, 0.307, 0.7008], ["Zr", 0.3543, 0.3891, 0.3487], ["O", 0.1231, 0.598, 0.4034], ["O", 0.4327, 0.6353, 0.5582], ["O", 0.1289, 0.0156, 0.7849], ["O", 0.8492, 0.9129, 0.3863], ["Zr", 0.2025, 0.7589, 0.5318], ["O", 0.8684, 0.0198, 0.7229], ["Zr", 0.4195, 0.4748, 0.5066], ["O", 0.5953, 0.4922, 0.5841], ["O", 0.4341, 0.3154, 0.7803], ["O", 0.6398, 0.0178, 0.6999], ["O", 0.4311, 0.0375, 0.7373], ["O", 0.3221, 0.069, 0.2838], ["Zr", 0.7528, 0.5531, 0.5121], ["Zr", 0.5386, 0.2528, 0.7322], ["O", 0.2962, 0.4637, 0.7898], ["O", 0.8232, 0.2901, 0.4468], ["Zr", 0.4566, 0.9766, 0.6499], ["O", 0.6009, 0.1345, 0.2499], ["Zr", 0.2665, 0.0738, 0.4506], ["Zr", 0.7043, 0.6183, 0.6492], ["O", 0.979, 0.5911, 0.4883], ["O", 0.693, 0.0498, 0.8175], ["O", 0.1702, 0.8981, 0.6908], ["O", 0.6631, 0.9099, 0.2486], ["Zr", 0.7762, 0.9903, 0.642], ["O", 0.5613, 0.8911, 0.6029], ["O", 0.7264, 0.5616, 0.8105], ["O", 0.5371, 0.3857, 0.4883], ["O", 0.8975, 0.1066, 0.3215], ["O", 0.6223, 0.0281, 0.4914], ["O", 0.0218, 0.2741, 0.4068], ["O", 0.8948, 0.744, 0.6978], ["O", 0.7193, 0.339, 0.3428], ["O", 0.5718, 0.1352, 0.595], ["O", 0.3448, 0.7855, 0.8048], ["O", 0.6926, 0.6866, 0.3267], ["O", 0.0191, 0.2135, 0.8157], ["O", 0.2615, 0.2179, 0.8794], ["Zr", 0.0237, 0.9764, 0.7102], ["O", 0.7862, 0.5169, 0.242], ["O", 0.8861, 0.7749, 0.4752], ["O", 0.1772, 0.1966, 0.7064], ["O", 0.6376, 0.0767, 0.3561], ["O", 0.9731, 0.9903, 0.625], ["O", 0.6639, 0.4771, 0.7127], ["O", 0.1875, 0.8607, 0.46], ["O", 0.3078, 0.8196, 0.605], ["O", 0.2673, 0.2431, 0.4092], ["O", 0.7284, 0.3683, 0.5459], ["O", 0.6535, 0.7651, 0.6541], ["O", 0.7869, 0.9365, 0.5469], ["Zr", 0.5514, 0.5372, 0.776], ["O", 0.2266, 0.4736, 0.6392], ["O", 0.1759, 0.7504, 0.2626], ["Zr", 0.7021, 0.7236, 0.4145], ["Zr", 0.9679, 0.9232, 0.5406], ["Zr", 0.5154, 0.1769, 0.3174], ["O", 0.3233, 0.3179, 0.5676], ["Zr", 0.538, 0.8802, 0.7696], ["Zr", 0.1862, 0.5702, 0.8073], ["Zr", 0.8017, 0.8984, 0.2957], ["O", 0.4674, 0.5231, 0.6851], ["O", 0.3649, 0.1026, 0.5218], ["Zr", 0.2358, 0.9003, 0.7821], ["Zr", 0.0067, 0.7223, 0.4197], ["O", 0.1684, 0.226, 0.3113], ["Zr", 0.8739, 0.2173, 0.7667], ["O", 0.2455, 0.4905, 0.4732], ["O", 0.1949, 0.5717, 0.8879], ["O", 0.082, 0.6006, 0.5888], ["O", 0.9822, 0.344, 0.5411], ["O", 0.1082, 0.8619, 0.5677], ["Zr", 0.7576, 0.2051, 0.5348], ["Zr", 0.0306, 0.4258, 0.4644], ["O", 0.1127, 0.9489, 0.3747], ["Zr", 0.3063, 0.3377, 0.6528], ["Zr", 0.8674, 0.531, 0.7623], ["Zr", 0.747, 0.5266, 0.3216], ["Zr", 0.0102, 0.4067, 0.6292], ["Zr", 0.2056, 0.2421, 0.8016], ["O", 0.3076, 0.9901, 0.856], ["O", 0.6292, 0.6603, 0.4984], ["Zr", 0.0407, 0.7307, 0.6412], ["O", 0.9725, 0.4327, 0.7984], ["O", 0.5805, 0.7301, 0.7813], ["O", 0.8322, 0.1841, 0.6123], ["O", 0.4644, 0.5383, 0.4113], ["O", 0.0769, 0.6919, 0.7812], ["Zr", 0.1296, 0.5928, 0.3144], ["O", 0.4422, 0.2458, 0.6551], ["O", 0.571, 0.8081, 0.4264], ["O", 0.9747, 0.6704, 0.336], ["O", 0.8553, 0.6848, 0.5856], ["O", 0.7318, 0.3015, 0.7557], ["O", 0.9751, 0.4041, 0.304], ["O", 0.3607, 0.8113, 0.3671], ["H", 0.5501, 0.1221, 0.2149], ["H", 0.8095, 0.4551, 0.2217], ["H", 0.6306, 0.9781, 0.2497], ["H", 0.1064, 0.2338, 0.2843], ["H", 0.1984, 0.1879, 0.9114], ["H", 0.1333, 0.5132, 0.9179], ["H", 0.7117, 0.0411, 0.8569], ["H", 0.298, 0.0676, 0.8709]]}, "definitions": "The barrier for holes is the channel's valence edge less the insulator's, and that for electrons is the insulator's conduction edge less the channel's. By our own rule, the glass's valence edge passes over one filled level for every 20 anions, which in oxides usually puts it 0.2 to 0.7 eV under the highest, and with nitrogen can put it further. Its conduction edge passes over up to as many empty levels that are spread over fewer than ten atoms.", "run_times": ["r²SCAN and HSE06 on the channel in our DFT code, 2 runs (3 to 12 atoms): 8 to 30 s each on 16 vCPUs (AMD EPYC, Intel Xeon).", "melt, quench and vibrations of the glass with PET-MAD, 6 runs (99 atoms): 888 to 1,535 s each on 4 vCPUs (AMD EPYC, Intel Xeon).", "r²SCAN relaxation of the glass in our DFT code, 6 runs (99 atoms): 70 to 394 s each on 16 vCPUs (AMD EPYC, Intel Xeon).", "levels of the glass in our DFT code, once with HSE06 and twice with dielectric-dependent PBE0, 6 runs (99 atoms): 195 to 486 s each on 16 vCPUs (AMD EPYC, Intel Xeon).", "melt and quench of the film with PET-MAD, 16 runs (123 atoms): 1,994 to 2,267 s each on 4 vCPUs (AMD EPYC).", "relaxation of the sheet on the film with PET-MAD and D3, 16 runs (159 atoms): 341 to 618 s each on 4 vCPUs (AMD EPYC).", "r²SCAN+rVV10 relaxation of the stack in our DFT code, 16 runs (159 atoms): 67 to 252 s each on 16 vCPUs (AMD EPYC, Intel Xeon)."]}